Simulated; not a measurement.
{"formula": "PdAg6Au2", "space_group": "C2/m", "property": "Mössbauer parameters", "of": {"nucleus": "197Au"}, "method": {"name": "r²SCAN", "program": "dft", "known_error": "Those of linear gold(I) were 11 to 38% too small, and those of square-planar gold(III) up to 1.9 mm/s off, most of all where the measured one is near zero."}, "notes": ["Spin–orbit coupling is left out, which can move the gradients at and beside Au. In our tests it moved some heavy elements' by next to nothing, and Bi's in Bi₂Se₃ by over half."], "structure": {"cell": {"a": 7.708, "b": 4.753, "c": 8.477, "beta": 95.8}, "sites": [["Pd", "2a", 0, 0, 0], ["Ag", "4i", 0.0008, 0, 0.3302], ["Ag", "4i", 0.3329, 0, 0.8918], ["Ag", "4i", 0.3335, 0, 0.2189], ["Au", "4i", 0.3331, 0, 0.5571]], "relaxed_in": "r²SCAN", "starting_structure": "a calculated one from the Alexandria database"}, "values": {"sites": {"Au": {"isomer_shift_mm_per_s": null, "quadrupole_splitting_mm_per_s": 0.33, "Vzz_1e21_V_per_m2": 3.08, "asymmetry": 0.29, "Vzz_axis": "towards a neighbouring Ag"}}}, "ground_state": {"method": "r²SCAN", "program": "dft", "energy_above_hull_meV_per_atom": 45, "magnetic_order": "none"}, "notes_on_the_results": {"notes": ["The parameters are for atoms at rest. Velocities are for the γ ray of 77.3 keV. The splitting has the sign of eQVzz, for the ground level's tabulated quadrupole moment Q of +547 mb (Stone, IAEA, INDC(NDS)-0833, 2021).", "At Au the isomer shift comes out as +1.01 mm/s.", "At Au, a coarser mesh of k-points changes the quadrupole splitting by 0.04 mm/s.", "By Löwdin's projections in the DFT code, Au's d orbitals hold 9.80 electrons, and dxy + dx²−y² − (dxz + dyz)/2 − dz² is −0.01, with z along the axis of Vzz. These counts move charge from anions to cations, so they compare only between sites with like neighbours, and to about 0.03 electron. A positive imbalance makes Vzz more positive, but uneven p orbitals, which aren't counted, often outweigh it.", "The isomer shift is against a source in Pt, from the density at the nucleus by a straight line that is fitted to the measured shifts of 12 sites. It misses those by nearly a fifth of their range, so the shift isn't given as a value."]}, "run_times": {"this_property": ["r²SCAN single point with electric field gradients (9 atoms, 2,592 k-points): 1.7 min on 16 vCPUs (Intel Xeon).", "r²SCAN single point with electric field gradients on a coarser k-mesh as a check (9 atoms, 1,296 k-points): 27 s on 16 vCPUs (Intel Xeon).", "r²SCAN single point (9 atoms, 540 k-points): 28 s on 16 vCPUs (Intel Xeon).", "Together these used 42 vCPU-minutes."]}}